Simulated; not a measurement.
{"formula": "FeCoP", "space_group": "P-62m", "property": "orbital make-up of the electronic states", "method": {"name": "r²SCAN, with Löwdin's projections of the states", "program": "our DFT code", "known_error": "In our tests on 61 crystals, our DFT code and VASP agreed within 0.05 eV on a centre and 1 point on a share nine times in ten, but another choice of orbitals often changes a share by 10 to 60% of itself, and typically moves a centre by 0.1 eV, or by 0.3 for an early metal's d and 0.7 for a metal's p."}, "notes": ["Our DFT code projects the states on free atoms' orbitals, made orthogonal by Löwdin's method, and our own script averages over energy, so counts and shares are approximate.", "A shell's centre is the mean energy of the middle 80% of its filled states, over all its element's atoms, and its marks are the means around their 10% and 90% points. Its count includes its share of the bonds, so a formally empty shell has one too.", "Energies are from the Fermi level, and states are counted down to −12 eV, or −17 for P 3p. A shell may have gaps between its marks, so its centre is a mean and needn't be a level. Weight in a distant band can pull a mark far out, and the centre too.", "Densities of states are of both spins, and are converged to about 5%, except beside narrow peaks and in dips. Those at the Fermi level are averaged over about 0.1 eV, so beside a steep edge they take in its tail.", "The rest of the states lies in shells that aren't named, such as most elements' outer s, or in no orbital, as between the atoms. Most metals' empty p shells aren't projected on, so their neighbours' counts and shares take in part of that weight.", "The remaining notes are on the crystal's structure and ground state.", "r²SCAN puts the magnetic metals Cr, Fe and Co too low in energy beside many of their compounds, so one that has been made can seem unstable, most of all where that element is among its competing phases.", "r²SCAN can give a metal moments that are too large, or that the real one lacks, and can choose the wrong order."], "caution": "The crystal's structure or ground state is in some doubt; see the notes after the results.", "values": {"filled_shells": {"Fe 3d": {"electrons_per_atom": 7.0, "centre_eV": -2.17, "lower_mark_eV": -5.2, "upper_mark_eV": -0.6}, "Co 3d": {"electrons_per_atom": 7.9, "centre_eV": -2.11, "lower_mark_eV": -4.6, "upper_mark_eV": -0.6}, "P 3p": {"electrons_per_atom": 3.7, "centre_eV": -5.61, "lower_mark_eV": -7.6, "upper_mark_eV": -2.8}}, "states_at_the_fermi_level_per_eV_per_atom": 0.15, "mean_states_per_eV_per_atom_in_ranges_from_the_fermi_level": {"−1.5 to 0 eV": 1.37, "−0.3 to 0 eV": 0.41, "0 to 0.3 eV": 0.089, "0 to 1.5 eV": 0.62}, "shares_at_the_fermi_level_percent": {"Co 3d": 55, "Fe 3d": 33, "P 3p": 7, "the rest": 5}, "states_at_the_fermi_level_per_eV_per_atom_of_its_element": {"Fe 3d": 0.15, "Co 3d": 0.25, "P 3p": 0.032}}, "structure": {"cell": {"a": 5.68, "c": 3.444}, "sites": [["Fe", "3f", 0.2573, 0, 0], ["Co", "3g", 0.5976, 0, 0.5], ["P", "1b", 0, 0, 0.5], ["P", "2c", "1/3", "2/3", 0]], "relaxed_in": "r²SCAN", "starting_structure": "a calculated one from the Open Quantum Materials Database"}, "ground_state": {"method": "r²SCAN", "program": "our DFT code", "energy_above_hull_meV_per_atom": 126, "magnetic_order": "ferromagnetic"}, "notes_on_the_results": {"notes": ["Within 1.5 eV of the Fermi level the density of states, per eV and atom and averaged over about 0.1 eV, is highest (2.24) at −0.65 eV. It stays above half of that from −2.18 to −0.43 eV, which reaches beyond those 1.5 eV. Within 1.5 eV of the Fermi level it is lowest (0.084) at +0.15 eV.", "The remaining notes are on the crystal's structure and ground state.", "The crystal lies 126 meV per atom above another structure of this formula, one from the Materials Project in space group Pnma."]}, "run_times": {"this_property": ["Our DFT code, r²SCAN single point with density of states (9 atoms, 490 k-points, 3,724-point k-mesh for the density of states, spin-polarised): 26 s on 16 vCPUs (AMD EPYC)."]}}